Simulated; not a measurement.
{"formula": "MnFe2Ni", "space_group": "I4/mmm", "property": "relaxed structure and formation energy", "method": {"name": "r²SCAN", "program": "dft", "known_error": "On magnetic metals in our tests, it missed measured formation enthalpies by 0.08 eV per atom and volumes by 2% on average. Its competing phases and elements may have used any of our builds. Put on one zero, their energies agreed within 0.13 meV per atom in nine of ten, but about one magnetic run in fifty ended in another state."}, "notes": ["A learned potential took the relaxation's first steps, and DFT finished it. No distortion of lower symmetry was looked for, except any that an order of spins or orbitals brings, so the crystal may be unstable against one.", "The hull is built from a list of measured and predicted phases of these elements, in the same method. Most of those were relaxed by a learned potential and then loosely by DFT, which in a few left the potential's cell as it was.", "In our tests the cohesive energies of 22 transition metals missed by 0.4 eV per atom on average, and a compound carries its elements' errors in proportion.", "The states at the Fermi level are averaged over about 0.1 eV.", "Our list of phases has no other structure of this formula, so none was compared.", "r²SCAN puts the magnetic metals Cr, Fe and Co too low in energy beside many of their compounds, so one that has been made can seem unstable, most of all where that element is among its competing phases. In our tests, the formation energies of CoSb, Co₂P, Zr₂Co, HfCo₂, FeGe, FeSi and Cr₃Si lay about 0.1 to 0.2 eV per atom above measured ones, but those of Pt's alloys with Cr or Fe (CrPt₃, FePt, FePt₃ and Fe₃Pt) lay about as far below.", "r²SCAN can give a metal moments that are too large, or that the real one lacks, and can choose the wrong order."], "structure": {"cell": {"a": 3.52, "c": 7.584}, "sites": [["Mn", "2a", 0, 0, 0], ["Fe", "4d", 0, 0.5, 0.25], ["Ni", "2b", 0, 0, 0.5]], "relaxed_in": "r²SCAN", "before_relaxation": {"source": "a calculated one from the Alexandria database", "space_group": "I4/mmm", "cell": {"a": 3.517, "c": 7.349}, "sites": [["Mn", "2a", 0, 0, 0], ["Fe", "4d", 0, 0.5, 0.25], ["Ni", "2b", 0, 0, 0.5]]}}, "values": {"formation_energy_eV_per_atom": 0.0, "energy_above_hull_meV_per_atom": 146, "cohesive_energy_eV_per_atom": 4.3, "band_gap_eV": 0.0, "states_at_fermi_level_per_eV_per_atom": 0.64, "unenhanced_sommerfeld_coefficient_mJ_per_K2_per_mol_of_atoms": 1.51, "density_g_per_cm3": 7.96, "volume_Å3_per_atom": 11.74, "magnetic_order": "ferrimagnetic", "kind_of_order_is_decided_in_this_method": true, "net_moment_μB_per_formula_unit": 2.08, "dimensions_of_bonding": 3, "is_polar": false, "nearest_neighbours_Å": {"Fe–Fe": 2.49, "Mn–Ni": 2.49}, "neighbours": {"Mn": "4 Ni at 2.49 Å and 8 Fe at 2.59 Å [cuboctahedron]", "Fe": "4 Fe at 2.49 Å, 4 Mn at 2.59 Å and 4 Ni at 2.59 Å [cuboctahedron]", "Ni": "4 Mn at 2.49 Å and 8 Fe at 2.59 Å [cuboctahedron]"}, "shortest_distances_of_other_pairs_Å": {"Mn–Mn": 3.52, "Ni–Ni": 3.52}, "lowest_mixture_of_other_formulas": [{"formula": "MnNi", "space_group": "Pm-3m", "share_of_atoms": 0.5, "formation_energy_eV_per_atom": -0.292, "structure_is_from": "the Materials Project"}, {"formula": "Fe", "share_of_atoms": 0.5}], "energy_above_that_mixture_meV_per_atom": 146}, "notes_on_the_results": {"notes": ["The formation energy is relative to antiferromagnetic δ-Mn (lower in r²SCAN than its usual form), ferromagnetic bcc Fe and ferromagnetic fcc Ni."]}, "run_times": {"relaxation_and_ground_state": ["The learned potential PET-OMat, first guess at the structure, which DFT may not use (4 atoms): 7 s on 4 vCPUs (AMD EPYC).", "r²SCAN single point, 15 runs (spin-polarised): from 6 s (4 atoms, 200 k-points) to 29 s (8 atoms, 432 k-points, light settings) on 4 vCPUs, summing to 2.7 min.", "r²SCAN single point, 4 runs (8 atoms, spin-polarised, light settings): from 9 s to 13 s (both of those: 512 k-points) on 16 vCPUs (AMD EPYC), summing to 44 s.", "r²SCAN relaxation, 3 runs (4 atoms, 864 k-points, spin-polarised): from 10 s (2 steps) to 17 s (7 steps) on 4 vCPUs, summing to 39 s.", "r²SCAN relaxation, 4 runs (spin-polarised): from 14 s (4 atoms, 4,500 k-points, 6 steps) to 18 s (4 atoms, 4,500 k-points, 5 steps) on 16 vCPUs, summing to 68 s.", "r²SCAN single point with band energies (4 atoms, 4,500 k-points, bands at 391 k-points, spin-polarised): 12 s on 16 vCPUs (AMD EPYC).", "Together these used 47 vCPU-minutes."]}}